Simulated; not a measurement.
{"formula": "CaCo2Si3", "space_group": "Cmcm", "property": "orbital make-up of the electronic states", "method": {"name": "r²SCAN, with Löwdin's projections of the states", "program": "our DFT code", "known_error": "In our tests on 61 crystals, our DFT code and VASP agreed within 0.05 eV on a centre and 1 point on a share nine times in ten, but another choice of orbitals often changes a share by 10 to 60% of itself, and typically moves a centre by 0.1 eV, or by 0.3 for an early metal's d and 0.7 for a metal's p."}, "notes": ["Our DFT code projects the states on free atoms' orbitals, made orthogonal by Löwdin's method, and our own script averages over energy, so counts and shares are approximate.", "A shell's centre is the mean energy of the middle 80% of its filled states, over all its element's atoms, and its marks are the means around their 10% and 90% points. Its count includes its share of the bonds, so a formally empty shell has one too.", "Energies are from the Fermi level, and states are counted down to −12 eV, or −17 for Si 3p. A shell may have gaps between its marks, so its centre is a mean and needn't be a level. Weight in a distant band can pull a mark far out, and the centre too.", "Densities of states are of both spins, and are converged to about 5%, except beside narrow peaks and in dips. Those at the Fermi level are averaged over about 0.1 eV, so beside a steep edge they take in its tail.", "The rest of the states lies in shells that aren't named, such as most elements' outer s, or in no orbital, as between the atoms. Most metals' empty p shells aren't projected on, so their neighbours' counts and shares take in part of that weight.", "The empty d shell of Ca is projected on for the shares, and not for the counts.", "The d shell of Ca is wide enough to take in part of the neighbours' states, so its weight at the Fermi level can be too high.", "The remaining notes are on the crystal's structure and ground state.", "r²SCAN puts the magnetic metals Cr, Fe and Co too low in energy beside many of their compounds, so one that has been made can seem unstable, most of all where that element is among its competing phases."], "structure": {"cell": {"a": 9.526, "b": 7.202, "c": 4.972}, "sites": [["Ca", "4c", 0, 0.1562, 0.25], ["Co", "8e", 0.3045, 0, 0], ["Si", "4c", 0, 0.5716, 0.25], ["Si", "8g", 0.1956, 0.7811, 0.25]], "relaxed_in": "r²SCAN", "starting_structure": "a calculated one from the Alexandria database"}, "values": {"filled_shells": {"Co 3d": {"electrons_per_atom": 8.1, "centre_eV": -2.32, "lower_mark_eV": -4.6, "upper_mark_eV": -0.8}, "Si 3p": {"electrons_per_atom": 3.1, "centre_eV": -4.52, "lower_mark_eV": -8.8, "upper_mark_eV": -1.4}}, "states_at_the_fermi_level_per_eV_per_atom": 0.31, "mean_states_per_eV_per_atom_in_ranges_from_the_fermi_level": {"−1.5 to 0 eV": 0.65, "−0.3 to 0 eV": 0.35, "0 to 0.3 eV": 0.34, "0 to 1.5 eV": 0.38}, "shares_at_the_fermi_level_percent": {"Co 3d": 51, "Si 3p": 26, "Ca 3d": 12, "the rest": 11}, "states_at_the_fermi_level_per_eV_per_atom_of_its_element": {"Ca 3d": 0.22, "Co 3d": 0.48, "Si 3p": 0.16}}, "ground_state": {"method": "r²SCAN", "program": "our DFT code", "energy_above_hull_meV_per_atom": 9, "magnetic_order": "none"}, "notes_on_the_results": {"notes": ["Within 1.5 eV of the Fermi level the density of states, per eV and atom and averaged over about 0.1 eV, is highest (1.04) at −1.00 eV. Within 1.5 eV of the Fermi level it is lowest (0.26) at +1.00 eV."]}, "run_times": {"this_property": ["Our DFT code, r²SCAN single point with density of states, 2 runs (12 atoms, 252 k-points, 1,872-point k-mesh for the density of states): 24 to 25 s each on 16 vCPUs (AMD EPYC).", "Of these, the runs added for the analysis of the shells (methods run: r²SCAN) used 6.4 vCPU-minutes.", "Of these, the runs added for the analysis of the Fermi level (methods run: r²SCAN) used 6.7 vCPU-minutes.", "A calculation may also rest on runs that weren't added for it."]}}